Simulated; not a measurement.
{"film": "amorphous Ga–Zn oxide (Ga:Zn = 1:1)", "defect": "a proton", "series": "Protons in whole cells of amorphous In–Ga–Zn oxides, from film to film", "method": "Plane-wave PAW DFT in our DFT code, at the one k-point (¼, ¼, ¼) and at the film's own fixed lattice. r²SCAN found the structures, with the middle of a smooth cutoff at 330 eV in the searches and then at 540 eV. HSE06, DD-PBE0 and HISS are single points at those structures, at 510 eV. DD-PBE0 has 1/ε∞ = 0.306 of exact exchange, by the film's calculated ε∞, and HISS is a double range-separated hybrid. An even number of electrons was relaxed without spin, and then tested for a lower magnetic state in r²SCAN, but not in the hybrids. \"HSE06, relaxed\" has each structure converged again in HSE06. The search alone was at the k-point (½, ½, ½). A site is named by the metals about its O in the perfect film. The proton was relaxed from three starts on every O, and from more on the lower ones, with no anneal of the film. The hydride was relaxed in holes throughout the cell, and again about the lowest. A minimum or a hop wasn't kept if its atoms that move over 0.5 Å are 20 or more, and form a chain across the cell, and so join their own images. A glass can relax for good when it's disturbed. So at low or limiting minima the defect was undone and the film relaxed, and any gain of over 0.05 eV was added back there, and at each minimum that is nearer to that film than to the first. That test can miss a gain, so a low site may still owe some of its depth to one. It can also find a gain that a form hadn't taken, which puts that form too high. At −1, H was also searched throughout the cell as a hydroxyl beside two electrons that metals trap, mostly by drawing two metals together as the O between them made way. That search was at (¼, ¼, ¼), and passed over any form whose undoing left the glass itself lower. Each such form has its own correction for images. It had no hops, so how fast it arises is unknown. Hops between those minima were then tried in rounds, the likeliest to carry the flow first, by nudged elastic bands or from guessed saddles, and each saddle was converged and relaxed down both sides. It gets the lesser of their gains, and lies no lower than either. A converged elastic band also joins its own ends, at its top, and a low one that failed to was run longer, with twice the images. A band can step over a narrow saddle or a gain, or pass through a minimum or a hop that spans the cell, and so may join its ends too low. The search paired only minima whose O lie within 3.5 Å in the perfect film, and tried at most two hops between two O. But the film can shift two O together, so a last stage also allowed pairs whose O lie further apart, and any hop that was guessed to be low. It tried those that were likely to lower the way across, in up to six rounds. The long-range barrier is the top of the lowest way that was found from a site to its own periodic image, over the cell's lowest site, without the zero-point energy. The diffusivity D is that of one defect in equilibrium on the whole periodic network, as the mean of three axes. The search aims at the lowest way in any direction, so D is often that of one channel, which repeats from cell to cell. Rates are from harmonic transition-state theory with quantum modes and no thermal expansion, times Skodje and Truhlar's tunnelling factor for a parabolic barrier. A prefactor is one saddle's rate divided by exp(−barrier/kT), so it includes the zero-point energy, which the barrier leaves out. Every method's rate has r²SCAN's prefactor, in which any other mode within 15 cm⁻¹ of zero counts as 15. The modes are the whole cell's, at the search's settings. A site's share of the time includes its vibrations' free energy, and a rate from the lowest site counts only for that site's share. Only the sites and saddles that matter most were converged at 540 eV, and have their own hybrids and modes. The rest keep the search's energies, moved as those moved on average, though a hybrid can reorder them by a few tenths of an eV. A linear fit of ours, of the hybrids' energies to interatomic distances, then picked any further minima of charge +1 that a hybrid might put under the lowest, and up to three of those were converged too. One was passed over if it lay in another relaxed film, or if its own or a neighbour's undoing showed a gain in r²SCAN, or by that fit one of over half its depth in a hybrid. No value is the fit's. It also picked saddles to converge, where their assumed heights made a hybrid's way across seem too low or too high. A step's free energy is never taken as lower than that of either end. Where unconverged minima more than halved D in that way, the weightiest were converged too. A missed hop would make D too low, and a missed deeper site too high. A real film also has rarer and deeper sites than one cell, and other defects that trap, so fewer defects should move more slowly there. A formation energy has the Fermi level at the same method's conduction edge, with the atoms at rest, counts O from ½O₂ and H from ½H₂, and has Kumagai and Oba's correction for a charge's images, as the mean over the cell's converged structures at that charge. The level is the Fermi level at which the lowest forms that were found at the two charges tie, wherever they lie in the cell. It's counted from that edge, so one in the gap is negative. D at the edge is for the Fermi level at the conduction edge, if the proton freely becomes the cell's lowest hydride or, where that was searched, its lowest hydroxyl beside two trapped electrons, which are assumed not to move. It counts H's own three modes in each. A hydride can in fact hop, which may raise it by several decades where the (+1/−1) level is in the gap, while a lower form at −1 would lower it. In, Ga and Zn count as bonded to O within 2.65, 2.35 and 2.5 Å, and to H within 2.45, 2.2 and 2.25. A bond to O is broken or made if it passes that by 0.15 Å on both sides.", "film's_making": "The film is modelled by 8 cubic, periodic and stoichiometric cells of 162 atoms, with no surface and no hydrogen of their own. A learned potential cooled each from a melt, at 10 K/ps from 1,900 to 700 K, at no pressure. r²SCAN relaxed the cells to zero pressure, though a cube keeps a shear stress of about 1 GPa, and aged them: it put a vacancy (neutral, and +2) or a proton at each O, or a hydride beside each metal atom, relaxed, undid that and relaxed again, and kept any form that was over 0.04 eV lower with no O–O or metal–metal bond. A wider search can still find lower ones. A sputtered or ALD film isn't made so, and its structure may differ.", "known_errors": "In six cells of different compositions, r²SCAN's search went on with more starts at every O and about 70% more hops, but within its limits on which minima it pairs. That moved the barrier by at most 0.04 eV (3%), and D at 300 °C by at most 0.4 of a decade. An anneal by a learned potential, of 32 ps at up to 900 K, then led to a deeper site in two, by 0.12 and 0.18 eV (9 and 15% of the barrier, and about a decade in D), or in all six, by up to 0.5, if changes that span the cell count. In 14 cells the lowest site and the two weightiest saddles were converged again in a cell eight times as large, in r²SCAN at the lower cutoff and with no new search. The heights of 27 saddles moved by 0.12 eV (root mean square; 9% of the mean barrier), and by up to 0.3, while 1 didn't converge. None of those cells was of lowered density. Some of a site's depth in a hybrid may be a gain of the film's that r²SCAN lacks. The remaining tests were of single hops in such films. At the full cutoff and with opposite finite differences, 12 hops' r²SCAN prefactors moved by 0.08 of a decade (root mean square; 20%), but the harmonic approximation itself wasn't tested. At the same structures, 31 r²SCAN barriers differed in VASP by 0.05 eV (root mean square; 6%). Against the RPA at the same structures, 36 barriers of defects with H were on average 12% lower in r²SCAN, and 7 to 8% in HSE06 and DD-PBE0, while HISS's scattered by 12%. For 24 of bare vacancies, the root mean square difference was 5% in HSE06 and DD-PBE0, 10% in r²SCAN and 14% in HISS.", "lab_check": "For H⁺ in crystalline In₂O₃, HSE06's diffusivity at 450 °C was 6 times the measured one, within our bar of 30 times, but its activation energy was 44% (0.21 eV) too high, which misses our bar of 25%. In amorphous InGaZnO₄, HSE06's diffusivity (a geometric mean of eight cells) was off from four measured ones by a factor of 12 (from the logarithms' root mean square), within the bar of 30, being about 12 times too low at 100 °C and 19 times too high at 400. Its activation energy was 54% (0.44 eV) over the slope through those four, which misses the bar of 25%, and the other methods' were 46 to 68% over. The search was widened after the first comparison, in which HSE06 had a factor of 14 and 61%. The four are from one study, by way of a later paper's figure, of films rich in H whose ratio we took to be 1:1:1, and don't lie on one line: deuterium's slope up to 200 °C is 0.89 eV, and H's from 300 °C is 1.29. In crystalline ZnO, where we set no bar as measured slopes disagree, HSE06's diffusivity at 300 °C was about 85 times two measured ones, which traps may lower. Models of films' anneals and transistors' drift that were built on like calculations have missed their tests against measurements.", "cell": {"name": "cell 7", "atoms": "Ga36 Zn36 O90", "side_Å": 12.69, "film's_density_g/cm³": 5.17, "defects_per_cm³": "5e+20"}, "search": "408 relaxations and 470 tried hops (20 of them in the last stage) gave 373 minima and 387 saddles that were kept. Of those, 5 sites and 19 tops were converged at 540 eV and kept, which in r²SCAN at 300 °C have 99% of the defect's time and 86% of the resistance. The main ones are given.", "lowest_sites": [{"site": "O 138 (GaZn2)", "hydrogen": [{"nearest_O_Å": 0.997, "next_O_Å": 1.66, "between_those_O_Å": 2.62, "nearest_O's_metals": "Ga at 1.83 Å (4 O), Zn at 1.97 Å (4 O)", "Bader_charge_e": 0.64}], "film's_change": {"furthest_move": "Zn by 2.16 Å", "move_over_0.5_Å": "3 Zn and 1 O", "bonds_broken": "4 Zn–O", "bonds_made": "4 Zn–O"}, "over_the_lowest_eV": {"r²SCAN": 0.0, "HSE06": 0.0, "DD-PBE0": 0.0, "HISS": 0.02, "HSE06, relaxed": 0.0}, "share_of_the_defect's_time_in_r²SCAN": {"100 °C": "80%", "400 °C": "52%"}}, {"site": "O 91 (GaZn2)", "hydrogen": [{"nearest_O_Å": 0.973, "next_O_Å": 2.11, "between_those_O_Å": 3.0, "nearest_O's_metals": "Ga at 1.86 Å (4 O), Zn at 1.99 Å (4 O)", "Bader_charge_e": 0.61}], "film's_change": {"furthest_move": "Zn by 1.26 Å", "move_over_0.5_Å": "1 Zn and 1 O", "bonds_broken": "1 Zn–O"}, "over_the_lowest_eV": {"r²SCAN": 0.06, "HSE06": 0.04, "DD-PBE0": 0.04, "HISS": 0.08, "HSE06, relaxed": 0.04}, "share_of_the_defect's_time_in_r²SCAN": {"100 °C": "18%", "400 °C": "33%"}}, {"site": "O 145 (Ga2Zn)", "hydrogen": [{"nearest_O_Å": 0.986, "next_O_Å": 1.74, "between_those_O_Å": 2.71, "nearest_O's_metals": "Ga at 1.86 Å (4 O), Zn at 1.97 Å (4 O)", "Bader_charge_e": 0.62}], "film's_change": {"furthest_move": "O by 0.95 Å", "move_over_0.5_Å": "2 O", "bonds_broken": "1 Ga–O"}, "over_the_lowest_eV": {"r²SCAN": 0.1, "HSE06": 0.05, "DD-PBE0": 0.04, "HISS": 0.0, "HSE06, relaxed": 0.05}, "share_of_the_defect's_time_in_r²SCAN": {"100 °C": "1%", "400 °C": "4%"}}], "lowest_way_across_in_r²SCAN": {"steps": 26, "sites": "O 81 (Ga2Zn2), O 130 (GaZn3), O 136 (GaZn3), O 118 (Ga2Zn), O 75 (Ga2Zn), O 91 (GaZn2), O 152 (Ga2Zn2), O 72 (Ga2Zn2), O 134 (GaZn2), O 111 (GaZn2), O 88 (GaZn2), O 129 (GaZn2), O 73 (Zn4), O 81 (Ga2Zn2)"}, "limiting_steps": [{"step": "the proton turns on its O", "top": "a saddle", "sites": ["Ga2Zn2"], "H_moves_Å": 1.27, "film's_change": {"furthest_move": "Zn by 1.12 Å", "move_over_0.5_Å": "1 Zn", "bonds_broken": "1 Zn–O", "bonds_made": "1 Zn–O"}, "hydrogen": [{"nearest_O_Å": 0.976, "next_O_Å": 1.88, "between_those_O_Å": 2.72, "nearest_O's_metals": "Zn at 1.99 Å (3 O), Ga at 2.04 Å (5 O), Zn at 2.17 Å (4 O)", "Bader_charge_e": 0.58}], "atoms_within_3.5_Å_of_the_moving_H_xyz": "H 0.00 0.00 0.00; O -0.42 -0.20 0.86; O 0.01 1.22 -1.43; Ga -0.52 -0.60 -2.06; Zn -0.90 1.71 1.12; O 1.19 -1.37 -1.69; Zn 1.41 -0.37 2.03; Ga -2.12 -1.26 0.50; O -2.26 -0.21 -1.17; Ga 1.62 1.97 -0.94; O 2.36 1.67 0.72; O -1.06 -2.48 -1.76; O 0.22 3.16 0.60; O 0.85 1.22 3.07; O -1.53 -2.61 1.75", "imaginary_wavenumber_cm⁻¹": 92, "over_the_lowest_site_eV": {"r²SCAN": 1.13, "HSE06": 1.09, "DD-PBE0": 1.07, "HISS": 1.05, "HSE06, relaxed": 1.09}, "prefactor_from_r²SCAN's_lowest_site_THz": {"100 °C": 1.6, "200 °C": 2.1, "300 °C": 2.5, "400 °C": 2.8}, "share_of_the_network's_resistance_in_r²SCAN": {"100 °C": "40%", "400 °C": "13%"}}, {"step": "the proton moves to another O, with its O–H bond whole at the top", "top": "a saddle", "sites": ["GaZn2", "GaZn3"], "H_moves_Å": 2.81, "film's_change": {"furthest_move": "Zn by 0.83 Å", "move_over_0.5_Å": "1 Zn and 1 O", "bonds_broken": "2 Zn–O", "bonds_made": "1 Zn–O"}, "hydrogen": [{"nearest_O_Å": 1.064, "next_O_Å": 1.51, "between_those_O_Å": 2.54, "nearest_O's_metals": "Ga at 1.89 Å (4 O), Zn at 2.03 Å (4 O), Zn at 2.11 Å (4 O)", "Bader_charge_e": 0.64}], "atoms_within_3.5_Å_of_the_moving_H_xyz": "H 0.00 0.00 0.00; O -0.81 -0.40 -0.57; O 1.11 0.05 1.03; Zn 0.01 -2.13 0.10; Ga -2.35 -0.08 0.47; Ga 1.42 1.78 1.36; O -1.84 1.36 1.49; O 1.62 -2.15 -0.90; Zn -1.19 -0.29 -2.64; Zn 1.13 -1.06 2.61; O -0.23 -2.33 1.97; O 0.85 3.02 0.08; O 1.91 1.26 -2.40; Ga 2.10 -1.31 -2.43; O -2.73 -1.49 1.60", "imaginary_wavenumber_cm⁻¹": 80, "over_the_lowest_site_eV": {"r²SCAN": 1.27, "HSE06": 1.3, "DD-PBE0": 1.35, "HISS": 1.42}, "prefactor_from_r²SCAN's_lowest_site_THz": {"100 °C": 66.0, "200 °C": 48.0, "300 °C": 39.0, "400 °C": 34.0}, "share_of_the_network's_resistance_in_r²SCAN": {"100 °C": "20%", "400 °C": "16%"}, "notes": ["Here, a run in relaxed HSE06 failed."]}, {"step": "the proton moves to another O, with its O–H bond whole at the top", "top": "a saddle", "sites": ["Ga2Zn2", "Ga2Zn"], "H_moves_Å": 1.03, "film's_change": {"furthest_move": "O by 1.06 Å", "move_over_0.5_Å": "3 O and 1 Zn", "bonds_broken": "1 Zn–O", "bonds_made": "2 Ga–O and 2 Zn–O"}, "hydrogen": [{"nearest_O_Å": 0.987, "next_O_Å": 1.95, "between_those_O_Å": 2.91, "nearest_O's_metals": "Ga at 1.91 Å (4 O), Ga at 1.97 Å (4 O), Zn at 2.48 Å (5 O)", "Bader_charge_e": 0.62}], "atoms_within_3.5_Å_of_the_moving_H_xyz": "H 0.00 0.00 0.00; O -0.85 -0.04 -0.49; O 1.52 0.61 1.06; Ga -1.40 1.72 -0.98; Ga 2.49 0.31 -0.50; Zn -1.95 -0.68 1.64; Zn 0.31 2.14 1.53; Ga -1.44 -1.61 -1.54; O -1.35 1.39 2.07; O -0.14 2.85 -0.22; O 1.94 1.51 -1.81; O 2.59 -1.47 -0.69; O -0.75 -2.06 2.19; O -1.86 -2.82 -0.24; Zn 1.38 -2.66 -1.67; O -0.14 -2.11 -2.70; Zn 1.84 -0.08 2.96", "imaginary_wavenumber_cm⁻¹": 79, "over_the_lowest_site_eV": {"r²SCAN": 1.17, "HSE06": 1.18, "DD-PBE0": 1.2, "HISS": 1.24, "HSE06, relaxed": 1.18}, "prefactor_from_r²SCAN's_lowest_site_THz": {"100 °C": 6.2, "200 °C": 6.6, "300 °C": 6.9, "400 °C": 7.2}, "share_of_the_network's_resistance_in_r²SCAN": {"100 °C": "9%", "400 °C": "13%"}}, {"step": "the proton moves to another O", "top": "a saddle", "sites": ["Zn4", "Ga2Zn2"], "H_moves_Å": 1.81, "film's_change": {"furthest_move": "Zn by 0.68 Å", "move_over_0.5_Å": "1 Zn", "bonds_broken": "1 Zn–O", "bonds_made": "1 Zn–O"}, "hydrogen": [{"nearest_O_Å": 1.176, "next_O_Å": 1.26, "between_those_O_Å": 2.43, "nearest_O's_metals": "Ga at 1.85 Å (4 O), Ga at 1.87 Å (4 O)", "Bader_charge_e": 0.6}], "atoms_within_3.5_Å_of_the_moving_H_xyz": "H 0.00 0.00 0.00; O 0.31 0.21 1.11; O -0.25 -0.19 -1.22; Zn -0.16 1.76 -1.22; Zn 1.72 -0.43 -1.44; Ga -0.20 -1.41 1.85; O 1.89 1.47 -0.55; Zn -1.77 -1.48 -1.05; Ga 1.97 1.07 1.26; O -1.09 -2.43 0.57; O -0.96 2.88 0.12; O 2.54 -1.92 -0.52; O -1.44 -0.69 2.98; O 1.42 -2.10 2.32", "imaginary_wavenumber_cm⁻¹": 583, "over_the_lowest_site_eV": {"r²SCAN": 1.22, "HSE06": 1.2, "DD-PBE0": 1.23, "HISS": 1.28, "HSE06, relaxed": 1.2}, "prefactor_from_r²SCAN's_lowest_site_THz": {"100 °C": 94.0, "200 °C": 52.0, "300 °C": 36.0, "400 °C": 28.0}, "share_of_the_network's_resistance_in_r²SCAN": {"100 °C": "0%", "400 °C": "0%"}, "sets_the_barrier_in": ["r²SCAN", "HSE06", "DD-PBE0", "HSE06, relaxed"]}, {"step": "the proton moves to another O", "top": "a saddle", "sites": ["Ga2Zn2", "GaZn3"], "H_moves_Å": 1.07, "film's_change": {"furthest_move": "Zn by 0.45 Å", "bonds_broken": "1 Zn–O"}, "hydrogen": [{"nearest_O_Å": 1.216, "next_O_Å": 1.25, "between_those_O_Å": 2.47, "nearest_O's_metals": "Ga at 1.86 Å (4 O), Ga at 1.90 Å (4 O)", "Bader_charge_e": 0.63}], "atoms_within_3.5_Å_of_the_moving_H_xyz": "H 0.00 0.00 0.00; O 0.53 -0.89 0.64; O -0.53 0.98 -0.58; Zn -0.75 0.03 -2.27; Ga 2.36 -0.38 0.70; Zn 0.18 1.47 2.05; O 2.32 -0.15 -1.11; Ga 0.11 -2.66 1.03; Ga 0.03 2.77 -0.71; O 2.09 0.97 1.96; O -2.93 -0.03 0.77; O -0.21 -1.83 -2.41; Ga -2.10 -0.67 2.26; Zn 1.75 -1.84 -1.99; Zn -2.78 1.66 -0.14; O 0.38 3.12 1.05; O -1.14 -2.21 2.27; O -1.21 0.70 3.07", "imaginary_wavenumber_cm⁻¹": 941, "over_the_lowest_site_eV": {"r²SCAN": 1.12, "HSE06": 1.15, "DD-PBE0": 1.2, "HISS": 1.29, "HSE06, relaxed": 1.15}, "prefactor_from_r²SCAN's_lowest_site_THz": {"100 °C": 580.0, "200 °C": 270.0, "300 °C": 170.0, "400 °C": 120.0}, "share_of_the_network's_resistance_in_r²SCAN": {"100 °C": "0%", "400 °C": "0%"}, "sets_the_barrier_in": ["HISS"]}], "long-range_barrier_eV": {"r²SCAN": 1.22, "HSE06": 1.21, "DD-PBE0": 1.23, "HISS": 1.29, "HSE06, relaxed": 1.21}, "its_range_across_methods": {"eV": 0.08, "percent_of_their_mean": 7}, "that_barrier_plus_the_lowest_site's_formation_energy_eV": {"r²SCAN": 0.54, "HSE06": 0.82, "DD-PBE0": 1.35, "HISS": 1.22, "HSE06, relaxed": 0.84}, "level_(+1/−1)_between_the_lowest_forms,_with_H⁻_alone_at_−1,_from_the_conduction_edge_eV": {"r²SCAN": 0.49, "HSE06": 0.22, "DD-PBE0": -0.31, "HISS": -0.15, "HSE06, relaxed": 0.21}, "that_level_with_the_lower_of_H⁻_and_a_hydroxyl_beside_two_trapped_electrons_eV": {"r²SCAN": 0.49, "HSE06": 0.22, "DD-PBE0": -0.31, "HISS": -0.15, "HSE06, relaxed": 0.21}, "methods_agree_on_that_one's_sign": false, "diffusivity": {"100 °C": {"log10_of_D_in_cm²/s": {"r²SCAN": -17.4, "HSE06": -17.3, "DD-PBE0": -17.5, "HISS": -18.0, "HSE06, relaxed": -17.3}, "range_in_decades": 0.7, "log10_of_D_at_the_edge": {"r²SCAN": -17.4, "HSE06": -17.3, "DD-PBE0": -27.3, "HISS": -23.0, "HSE06, relaxed": -17.3}, "proton's_over_deuteron's_in_r²SCAN": 1.9}, "200 °C": {"log10_of_D_in_cm²/s": {"r²SCAN": -14.1, "HSE06": -14.1, "DD-PBE0": -14.2, "HISS": -14.6, "HSE06, relaxed": -14.1}, "range_in_decades": 0.5, "log10_of_D_at_the_edge": {"r²SCAN": -14.1, "HSE06": -14.1, "DD-PBE0": -21.9, "HISS": -18.4, "HSE06, relaxed": -14.1}, "proton's_over_deuteron's_in_r²SCAN": 1.6}, "300 °C": {"log10_of_D_in_cm²/s": {"r²SCAN": -12.0, "HSE06": -12.0, "DD-PBE0": -12.1, "HISS": -12.4, "HSE06, relaxed": -12.0}, "range_in_decades": 0.4, "log10_of_D_at_the_edge": {"r²SCAN": -12.0, "HSE06": -12.0, "HSE06, relaxed": -12.0}, "proton's_over_deuteron's_in_r²SCAN": 1.5}, "400 °C": {"log10_of_D_in_cm²/s": {"r²SCAN": -10.5, "HSE06": -10.6, "DD-PBE0": -10.6, "HISS": -10.9, "HSE06, relaxed": -10.5}, "range_in_decades": 0.4, "log10_of_D_at_the_edge": {"r²SCAN": -10.5, "HSE06": -10.6, "DD-PBE0": -15.8, "HISS": -13.3, "HSE06, relaxed": -10.6}, "proton's_over_deuteron's_in_r²SCAN": 1.4}}, "Arrhenius_fit_of_D": {"activation_energy_eV": {"r²SCAN": 1.15, "HSE06": 1.13, "DD-PBE0": 1.14, "HISS": 1.19, "HSE06, relaxed": 1.13}, "log10_of_D0_in_cm²/s": {"r²SCAN": -1.9, "HSE06": -2.1, "DD-PBE0": -2.1, "HISS": -1.9, "HSE06, relaxed": -2.1}}, "notes": ["The defect was undone at 59 minima of charge +1, and the film gained under 0.05 eV at each.", "At 1 of the converged sites and tops the run in relaxed HSE06 failed or moved away, so the HSE06 single point stands in, plus the others' mean change on relaxing."], "run_times": ["rough r²SCAN relaxations of a search, in our DFT code, 64 runs (162 atoms): 7 to 21 s each on one H200.", "rough r²SCAN searches for saddles, from guesses or nudged elastic bands, with their descents, in our DFT code, 149 runs (163 atoms): 21 to 146 s each on one H200.", "rough r²SCAN searches for saddles, from guesses or nudged elastic bands, with their descents, in our DFT code (163 atoms): 65 s on one H100.", "rough r²SCAN nudged elastic bands with twice the images, and their saddles and descents, in our DFT code (163 atoms): 69 s on one H200.", "rough r²SCAN searches for saddles, from guesses or nudged elastic bands, with their descents, in our DFT code, 20 runs (163 atoms): 124 to 1,713 s each on 8 vCPUs (AMD EPYC, Intel Xeon).", "rough r²SCAN nudged elastic bands with twice the images, and their saddles and descents, in our DFT code (163 atoms): 1,252 s on 8 vCPUs (Intel Xeon).", "rough r²SCAN relaxations of a search, in our DFT code (162 atoms): 22 s on 8 vCPUs (AMD EPYC).", "r²SCAN relaxation and single point, in our DFT code, 6 runs (163 atoms): 11 s each on one H200.", "single points in HSE06, DD-PBE0, HISS, with the search for lower states, in our DFT code, 17 runs (163 atoms): 34 to 69 s each on one H200.", "HSE06 relaxation and single point, in our DFT code, 6 runs (163 atoms): 18 to 19 s each on one H200.", "the whole cell's rough r²SCAN force constants, by finite differences, in our DFT code, 16 runs (163 atoms): 100 to 170 s each on one H200.", "r²SCAN saddle search and single point, in our DFT code, 11 runs (163 atoms): 12 to 17 s each on one H200.", "HSE06 saddle search and single point, in our DFT code, 8 runs (163 atoms): 23 to 41 s each on one H100.", "HSE06 saddle search and single point, in our DFT code, 9 runs (163 atoms): 20 to 24 s each on one H200.", "the molecule H₂ in each method, in our DFT code (2 atoms): 50 s on one H200.", "r²SCAN saddle search and single point, in our DFT code, 7 runs (163 atoms): 226 to 509 s each on 8 vCPUs (AMD EPYC, Intel Xeon).", "single points in HSE06, DD-PBE0, HISS, with the search for lower states, in our DFT code, 7 runs (163 atoms): 39 to 79 s each on one H100.", "the whole cell's rough r²SCAN force constants, by finite differences, in our DFT code, 7 runs (163 atoms): 118 to 165 s each on one H100."]}